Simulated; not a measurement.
{"formula": "TaV3Se8", "space_group": "R-3m", "property": "magnetic moments under pressure", "method": {"name": "r²SCAN+rVV10, from cells of slightly less and more volume with the shape and atoms relaxed, at 0 K", "program": "dft", "known_error": "In our tests of r²SCAN on three strongly magnetic metals, the net moment's fall with pressure was within 12% of the measured one in two of them, but three times too small in YFe₂, and in 29 crystals whose d ln m/d ln V was 1 or more, another meta-GGA found no magnetic order in half, and typically differed by a factor of two in the rest."}, "notes": ["Its molecules, chains or layers are only weakly bound to one another, so the modulus, and any slope per GPa, is rough.", "The values leave out spin–orbit coupling.", "The remaining notes are on the crystal's structure and ground state.", "Without a U, r²SCAN+rVV10 can turn an insulating sulfide or selenide with moments into a metal, as r²SCAN did GaV₄S₈ in our tests, though most such metals had no gap in HSE06 either.", "r²SCAN+rVV10 can give a metal moments that are too large, or that the real one lacks, and can choose the wrong order."], "caution": "The crystal's structure or ground state is in some doubt; see the notes after the results.", "structure": {"cell": {"a": 6.917, "c": 18.927}, "sites": [["Ta", "3a", 0, 0, 0], ["V", "9e", 0.5, 0, 0], ["Se", "6c", 0, 0, 0.2533], ["Se", "18h", 0.1642, 0.8358, 0.5841]], "relaxed_in": "r²SCAN+rVV10", "starting_structure": "a calculated one from the Alexandria database"}, "values": {"log_moment_slope_with_log_volume": 0.49, "hydrostatic_bulk_modulus_GPa": 31.2}, "ground_state": {"method": "r²SCAN+rVV10", "program": "dft", "energy_above_hull_meV_per_atom": 17, "magnetic_order": "ferromagnetic", "kind_of_order_is_decided_in_this_method": false}, "notes_on_the_results": {"notes": ["With 2% less and more volume (steps of 0.02 in ln V), and the shape and atoms relaxed, in the same magnetic order, the pressure changes by +0.68 and −0.57 GPa, which is a bulk modulus of 31.2 GPa. Each 1% of volume changes a by 0.19% and c by 0.63%.", "The integral of the spin density's size, which is 0.54 μB per atom, changes by −1.14% when squeezed and by +0.81% when stretched, so d ln m/d ln V is 0.49. The net moment changes by −0.009 and −0.005 μB per formula unit.", "The remaining notes are on the crystal's structure and ground state.", "The magnetic order is undecided, since the lowest states are too close to rank with confidence."]}, "run_times": {"this_property": ["r²SCAN+rVV10 relaxation in a fixed cell, 7 runs (12 atoms, 7×7×7 k-mesh, spin-polarised): from 23 s (1 step) to 74 s (4 steps) on 16 vCPUs (Intel Xeon), summing to 4.8 min."]}}